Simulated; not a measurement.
{"formula": "CaZrGe2O7", "space_group": "C2", "property": "elastic stiffness", "method": {"name": "r²SCAN, from the stresses under small strains with the atoms relaxed, at 0 K", "program": "dft", "known_error": "In our tests of r²SCAN on semiconductors and insulators without moments, the bulk modulus was typically 6% from the measured one (167 crystals), and the shear modulus 4%, mostly too high (57)."}, "notes": ["The remaining notes are on the crystal's structure and ground state.", "The gap in r²SCAN is typically 20 to 30% too narrow, by our tests."], "caution": "Some of these results are doubtful; see the notes after them.", "values": {"bulk_modulus_GPa": null, "shear_modulus_GPa": null, "young_modulus_GPa": null, "poisson_ratio": null, "elastically_stable": null, "elastic_constants_GPa": null, "density_g_per_cm3": 4.37}, "structure": {"cell": {"a": 7.001, "b": 8.818, "c": 4.885, "beta": 101.56}, "sites": [["Ca", "2a", 0, 0, 0], ["Zr", "2a", 0, 0.6059, 0], ["Ge", "4c", 0.22, 0.283, 0.4196], ["O", "2b", 0, 0.2141, 0.5], ["O", "4c", 0.1106, 0.7922, 0.2686], ["O", "4c", 0.1903, 0.452, 0.2293], ["O", "4c", 0.2313, 0.6352, 0.7955]], "relaxed_in": "r²SCAN", "starting_structure": "a calculated one from the Open Quantum Materials Database"}, "ground_state": {"method": "r²SCAN", "program": "dft", "energy_above_hull_meV_per_atom": 5, "magnetic_order": "none"}, "notes_on_the_results": {"notes": ["Two cells with opposite strains lie on average 0.04 meV per atom lower than they would if their stress were linear in the strain, so the stresses give no reliable elastic constants. That happens where the structure is a shallow saddle at 0 K, so that a small strain of either sign tips its atoms off their places.", "A linear fit to the stresses all the same gives, in GPa, C₁₁ = 218, C₁₂ = 87.0, C₁₃ = 103, C₂₂ = 174, C₂₃ = 112, C₃₃ = 202, C₄₄ = 30.1, C₅₅ = 75.3, C₆₆ = 50.5, C₁₅ = −7.9, C₂₅ = 36.8, C₃₅ = 21.9, C₄₆ = 25.2 (atoms relaxed under strains of about 1%, x along a and y in the plane of a and b). Hill's mean of those gives a bulk modulus of 130 GPa and a shear modulus of 41.7 GPa. These numbers may be far off, and don't count as results."]}, "run_times": {"this_property": ["r²SCAN relaxation in a fixed cell for the elastic constants, 9 runs (11 atoms, 144 k-points): from 20 s (2 steps) to 2.0 min (7 steps) on 4 vCPUs, summing to 9.5 min."]}}